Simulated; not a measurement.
{"formula": "Sc4MgRuGa2", "space_group": "R-3m", "property": "optical response and colour of a metal", "method": {"name": "r²SCAN", "program": "dft", "known_error": "In our tests on 21 metals, its reflectance near 633 nm missed the measured one by 4 percentage points in the median, but by 19 to 28 in copper, TiN and AuAl₂, and in an earlier test by 38 in VN."}, "notes": ["The spectrum is that of independent particles, without local fields or spin–orbit coupling. The free electrons' damping isn't calculated, but taken as 0.1 eV. The transitions between bands are smeared by 0.1 eV, and their lifetimes, which would smooth peaks and dips, are left out.", "A reflectance is a flat surface's at normal incidence, and the colour is that of its mirror reflection in daylight. They and ε are means over polarisations. The film is free-standing and has that mean ε, and the sunlight is AM1.5G. The sphere is far smaller than the wavelength, and a value for a range is a mean over photon energy.", "The lowest plasmon is taken as the first energy at which ε₁ rises through zero with an ε₂ under 2, or under 5 if that zero is sharp. The strongest peak of energy loss can lie far higher. Over 8 eV ε₁ often grazes zero, so the plasmon can be many eV wide, and another zero could have counted. Its energy hasn't been tested against measurement."], "structure": {"cell": {"a": 4.741, "c": 23.154}, "sites": [["Sc", "6c", 0, 0, 0.1318], ["Sc", "6c", 0, 0, 0.385], ["Mg", "3a", 0, 0, 0], ["Ru", "3b", 0, 0, 0.5], ["Ga", "6c", 0, 0, 0.2574]], "relaxed_in": "r²SCAN", "starting_structure": "a calculated one from the Alexandria database"}, "values": {"unscreened_plasma_energy_of_free_electrons_eV": 3.27, "polarisation_of_plasmon_and_onset": "none, as they are those of the mean ε", "lowest_plasmon_eV": 13.54, "interband_onset_eV": null, "reflectance_percent": {"450 nm": 49, "550 nm": 54, "633 nm": 54, "650 nm": 53}, "permittivity_at_633_nm": {"ε1": 5.4, "ε2": 24}, "interband_ε2": {"0.5 eV": 36, "0.75 eV": 39, "1 eV": 29, "1.25 eV": 22, "1.5 eV": 20, "2 eV": 24, "3 eV": 15, "5 eV": 8.4}, "colour_CIELAB": {"L*": 78, "a*": -1, "b*": 4, "C*": 5}, "sunlight_absorbed_by_an_opaque_piece_percent": 46, "daylight_through_a_10_nm_film_percent": 21, "width_of_hyperbolic_range_eV": 0.0, "absorption_of_a_small_sphere_in_water_um2_per_um3": {"400 to 700 nm": 14, "700 to 1350 nm": 5.5}, "mean_interband_ε2_from_800_to_2500_nm": 29}, "ground_state": {"method": "r²SCAN", "program": "dft", "energy_above_hull_meV_per_atom": 38, "magnetic_order": "none"}, "notes_on_the_results": {"notes": ["The free electrons' plasma energy is 3.27 eV (3.2 across c and 3.3 along c). The mean ε₁ first rises through zero at 0.58 eV, but with an ε₂ of 44 that is too damped to count as a plasmon. The lowest zero that is sharp, or has little loss, is the plasmon at 13.54 eV.", "The mean ε₂ of the transitions between bands is already over 1 at 0.3 eV, the lowest energy that is looked at, so no onset is given. A clear window, in which it stays under 1 just above the plasmon, is looked for only where the plasmon lies under 5 eV.", "At 633 nm, depending on the polarisation, it reflects 52% across c and 56% along c, a contrast of 3 points by the unrounded values.", "The absorption of a small sphere of it in water has no strong, clear peak between 0.5 and 5 eV, but rises to 63 μm² per μm³ by 5 eV. The sphere's plasmon needs ε₁ near −3.5 and a small ε₂.", "From 0.70 eV to 1.37 eV, ε₁ is negative for one polarisation and positive for another, and that is the widest of several such stretches. But to count as hyperbolic it has to be larger in size than ε₂ in both, and no such range is 0.05 eV wide. Within that stretch it comes nearest at 1.04 eV, where ε is −5.1 + 31i across c and 6.4 + 21i along c."]}, "run_times": {"this_property": ["r²SCAN single point with independent-particle optics (8 atoms, 500 k-points, 119 bands, k·p interpolation between the k-points): 47 s on 4 vCPUs (AMD EPYC)."]}}